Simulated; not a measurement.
{"formula": "Cu2CdO4", "space_group": "I4_1/amd", "property": "Seebeck coefficient against doping and temperature", "of": {"carriers": "holes"}, "method": {"name": "Boltzmann equation at a constant relaxation time, on r²SCAN's bands with spin–orbit coupling", "program": "The DFT code and BoltzTraP2 26.3.1", "known_error": "In our tests on 18 doped crystals with gaps under 1 eV in r²SCAN, it missed 76 measured coefficients by 24 μV/K in the median, and nine in ten by under 100."}, "notes": ["BoltzTraP2 interpolated the bands from 139 k-points that symmetry leaves distinct, and misses further points near the edges by about 2 meV.", "Each mass is that of one parabolic band with as many holes and the same conductivity or Seebeck coefficient. Those are of the holes alone, and count the undoped crystal's own among them.", "The values without an axis are for grains of all orientations side by side.", "While one sign of carrier conducts, the coefficient depends on how the relaxation time changes with energy, and not on its length. The second set of values has scattering in proportion to the density of states, which in doped crystals missed measurements by more, nearly always falling short, and sometimes had the wrong sign.", "Doping only moves the Fermi level in the static crystal's bands, which is crude at 10²¹ per cm³. Phonon drag and polarons are left out, and whether the crystal can be so doped or so heated isn't calculated.", "The remaining notes are on the crystal's structure and ground state.", "The gap of an oxide of Zn, Cd, In or tetravalent Sn in r²SCAN is often half the real one."], "caution": "Some of these results are doubtful; see the notes after them.", "values": {"net_doping_per_cm3": [1e+18, 1e+19, 1e+20, 1e+21], "seebeck_coefficient_microvolt_per_K": {"300 K": [774, 576, 381, 202], "600 K": [319, 654, 466, 270], "900 K": [-262, -74, 450, 299]}, "seebeck_coefficient_with_scattering_by_density_of_states_microvolt_per_K": {"300 K": [643, 445, 256, 123], "600 K": [-189, 568, 404, 224], "900 K": [-442, -366, 330, 277]}, "seebeck_coefficient_by_axis_microvolt_per_K": {"a": {"300 K": [776, 578, 383, 206], "600 K": [130, 654, 473, 277], "900 K": [-361, -209, 430, 304]}, "c": {"300 K": [771, 573, 378, 197], "600 K": [823, 654, 456, 260], "900 K": [615, 612, 486, 289]}}, "conductivity_over_relaxation_time_1e18_per_ohm_m_s": {"300 K": [0.0077, 0.077, 0.76, 7.1], "600 K": [0.011, 0.067, 0.66, 6.5], "900 K": [0.27, 0.24, 0.62, 5.8]}, "conductivity_over_relaxation_time_by_axis_1e18_per_ohm_m_s": {"a": {"300 K": [0.0068, 0.068, 0.67, 6.3], "600 K": [0.012, 0.061, 0.61, 6.0], "900 K": [0.36, 0.3, 0.6, 5.6]}, "c": {"300 K": [0.0095, 0.095, 0.94, 8.8], "600 K": [0.0092, 0.077, 0.77, 7.4], "900 K": [0.081, 0.12, 0.66, 6.4]}}, "undoped_seebeck_coefficient_microvolt_per_K": {"600 K": -364, "900 K": -280}, "undoped_seebeck_coefficient_with_scattering_by_density_of_states_microvolt_per_K": {"600 K": -628, "900 K": -447}, "undoped_seebeck_coefficient_by_axis_microvolt_per_K": {"a": {"600 K": -508, "900 K": -374}, "c": {"600 K": 825, "900 K": 614}}, "undoped_conductivity_over_relaxation_time_1e18_per_ohm_m_s": {"600 K": 0.012, "900 K": 0.27}, "undoped_conductivity_over_relaxation_time_by_axis_1e18_per_ohm_m_s": {"a": {"600 K": 0.016, "900 K": 0.37}, "c": {"600 K": 0.0038, "900 K": 0.078}}, "undoped_carriers_of_each_sign_per_cm3": {"600 K": 4.6e+17, "900 K": 1.1e+19}, "fermi_level_below_the_valence_band_top_eV": {"300 K": [-0.15, -0.09, -0.03, 0.04], "600 K": [-0.37, -0.26, -0.14, -0.02], "900 K": [-0.43, -0.4, -0.27, -0.08]}, "conductivity_mass_in_electron_masses": {"300 K": [3.7, 3.7, 3.7, 3.9], "600 K": [4.3, 4.3, 4.3, 4.4], "900 K": [4.8, 4.8, 4.8, 4.8]}, "seebeck_mass_in_electron_masses": {"300 K": [8.8, 8.8, 9.0, 9.8], "600 K": [8.7, 8.7, 8.7, 8.7], "900 K": [7.4, 7.4, 7.4, 7.3]}, "highest_power_factor_over_relaxation_time_1e10_W_per_m_K2_s": {"300 K": 29, "600 K": 47, "900 K": 52}, "doping_at_that_power_factor_per_cm3": {"300 K": 1e+21, "600 K": 1e+21, "900 K": 1e+21}, "seebeck_coefficient_at_that_power_factor_microvolt_per_K": {"300 K": 202, "600 K": 270, "900 K": 299}, "gap_of_these_bands_eV": 0.8}, "structure": {"origin_choice": 2, "cell": {"a": 5.452, "c": 11.532}, "sites": [["Cu", "8c", 0, 0, 0], ["Cd", "4b", 0, 0.25, 0.375], ["O", "16h", 0, 0.0279, 0.7609]], "relaxed_in": "r²SCAN", "starting_structure": "a calculated one from the Alexandria database"}, "ground_state": {"method": "r²SCAN", "program": "dft", "energy_above_hull_meV_per_atom": 76, "magnetic_order": "none"}, "notes_on_the_results": {"notes": ["The undoped crystal's own electrons and holes change the coefficient by 10 μV/K or more up to 10¹⁹ per cm³ at 600 K and up to 10²⁰ at 900 K, and the second set's often at heavier doping and lower temperature too. Those values, of which some even have their sign reversed, hang on the gap, and on giving electrons and holes the same relaxation time. r²SCAN usually makes a gap too narrow. HSE06 gives these bands a gap of 2.40 eV.", "The bands have a gap of 0.80 eV, against a gap of 0.80 eV without spin–orbit coupling.", "Within 0.3 eV of their top, the valence bands have maxima at Γ (one valley, shared by 2 bands), at a point near k = (0.31, 0, 0) (4 valleys, 0.04 eV lower) and at Γ (one valley, 0.11 eV lower). Here k is in the reciprocal axes of the conventional cell. Valleys with a barrier of under 15 meV between them count as one.", "The undoped values hang on the gap, and the coefficient above all on the assumption that electrons and holes have the same relaxation time. At 300 K the gap is too wide for the sums to give them.", "The highest power factor is sought among the dopings of 10¹⁷ to 10²¹ per cm³ that give the coefficient the carriers' own sign, and leave the Fermi level within 0.5 eV of the gap. At 300, 600 and 900 K it is still rising at one of those limits.", "The remaining notes are on the crystal's structure and ground state.", "The crystal lies 76 meV per atom above another structure of this formula, one from the Materials Project in space group I4_1/a."]}, "run_times": {"this_property": ["r²SCAN+SOC single point with band energies, 3 runs (14 atoms, 147 k-points): from 14 s (bands at 19 k-points) to 31 s (bands at 130 k-points) on 16 vCPUs (AMD EPYC), summing to 60 s.", "BoltzTraP2, band interpolation and Boltzmann transport (14 atoms, 12 bands, 139 irreducible k-points): 6 s on 4 vCPUs (Intel Xeon).", "BoltzTraP2, band interpolation and search for valleys (14 atoms, 12 bands, 139 irreducible k-points): 2 s on 4 vCPUs (Intel Xeon).", "Together these used 17 vCPU-minutes."]}}